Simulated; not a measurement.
{"formula": "Ba3Fe2O6", "space_group": "I4/mmm", "property": "phonon spectrum", "method": {"name": "harmonic phonons by finite displacements in r²SCAN+U", "program": "The DFT code for the forces and phonopy 4.13 for the interpolation, with our own scripts for the force constants and sums", "known_error": "In our tests of r²SCAN on magnetic insulators, mostly with a U, the highest optical frequency at Γ, without any longitudinal shift, was typically 1% from the measured one and at worst 35% (17 crystals), and the entropy, which lacks the spins' part, up to 22% too low (4)."}, "notes": ["The force constants are from frozen waves at 5 distinct wavevectors, on a superlattice that is at least 8 Å across.", "Its magnetic state has less symmetry than its space group, as has any distortion that comes with it, which can split modes, and where it makes two kinds of one named point, the softer is listed.", "The LO–TO splitting is from Born charges and ε∞ found by perturbation theory with PBEsol+U, on the crystal as relaxed in PBEsol+U, with a U of 3.5 eV on Fe, so the longitudinal modes and the highest frequency are less sure than the rest.", "The optical frequencies at Γ are without the shift of the longitudinal modes.", "On a superlattice under 10 Å across the displacements may be off by 5% or more, since it has few of the long waves on which they rest.", "The sums over the modes are given whether or not the crystal survives to each temperature, and leave out anharmonicity, thermal expansion and the spins' part.", "An instability between the calculated wavevectors could be missed, as could a weak one to a uniform strain.", "The Debye temperature is that of a Debye spectrum with the same mean frequency, and can lie far from the usual one, which rests on the sound waves.", "The dispersion's lines are in the reciprocal axes of the conventional cell, and run from Γ up to the wave that doubles the primitive cell. A point with * is interpolated, which is least sure for the lowest branches, and can make a real mode imaginary. At ζ = 0 the longitudinal modes have their shift for that direction. On a superlattice under 10 Å across, a low mode with * can be off by half or more, as one was in our test of HfVGe. The moments make some equivalent directions unlike. Each line is only one of those, and its indices don't say which.", "Wavevectors q are in the reciprocal axes of the conventional cell.", "The remaining notes are on the crystal's structure and ground state.", "In our tests on oxides, the gap in r²SCAN with a U missed measured ones by 0.5 eV on average, and was about as often too wide as too narrow.", "r²SCAN+U can choose the wrong magnetic order, or give one to a crystal that really has none."], "structure": {"cell": {"a": 4.003, "c": 21.476}, "sites": [["Ba", "2a", 0, 0, 0], ["Ba", "4e", 0, 0, 0.1809], ["Fe", "4e", 0, 0, 0.3963], ["O", "4e", 0, 0, 0.3083], ["O", "8g", 0, 0.5, 0.0872]], "relaxed_in": "r²SCAN+U (U = 2.5 eV on Fe)", "starting_structure": "a calculated one, made by putting other elements into a structure from the Materials Project or the Crystallography Open Database and relaxing it with the learned potential PET-OMat"}, "values": {"has_imaginary_modes": false, "highest_frequency_cm-1": 633, "optical_frequencies_at_gamma_cm-1": [67, 67, 91, 91, 124, 151, 158, 158, 165, 165, 167, 188, 229, 243, 243, 248, 248, 255, 255, 264, 265, 265, 378, 425, 446, 446, 449, 449, 574, 600], "highest_longitudinal_frequency_at_gamma_cm-1": 627, "frequencies_at_zone_boundary_cm-1": {"q = (0, 0, 1)": [36, 36, 47, 47, 78, 81, 96, 96, 154, 159, 159, 164, 164, 211, 211, 229, 243, 243, 247, 248, 259, 259, 263, 263, 264, 430, 431, 446, 446, 449, 449, 600, 633], "q = (1/2, 0, 1/2)": [91, 92, 95, 95, 95, 97, 104, 125, 141, 172, 172, 177, 181, 193, 215, 258, 268, 268, 277, 318, 322, 338, 340, 352, 379, 396, 399, 404, 434, 472, 473, 580, 585], "q = (1/2, 1/2, 0)": [93, 95, 101, 109, 109, 121, 122, 122, 127, 178, 179, 197, 199, 206, 221, 223, 223, 232, 233, 286, 286, 290, 290, 317, 318, 322, 323, 430, 465, 505, 507, 608, 611]}, "dispersion_cm-1": {"(ζ, 0, 0)": {"ζ = 0": [0, 0, 0, 67, 67, 91, 92, 124, 151, 158, 158, 165, 167, 172, 188, 229, 243, 247, 248, 248, 255, 264, 265, 265, 378, 407, 425, 446, 449, 449, 517, 574, 600], "ζ = 1/2*": [91, 93, 94, 95, 95, 97, 103, 125, 141, 172, 172, 177, 181, 193, 215, 258, 268, 268, 277, 318, 322, 338, 340, 352, 379, 396, 399, 404, 434, 471, 474, 580, 585], "ζ = 1": [36, 36, 47, 47, 78, 81, 96, 96, 154, 159, 159, 164, 164, 211, 211, 229, 243, 243, 247, 248, 259, 259, 263, 263, 264, 430, 431, 446, 446, 449, 449, 600, 633]}, "(ζ, ζ, 0)": {"ζ = 0": [0, 0, 0, 67, 67, 91, 92, 124, 151, 158, 158, 165, 167, 172, 188, 229, 243, 247, 248, 248, 255, 264, 265, 265, 378, 407, 425, 446, 449, 449, 517, 574, 600], "ζ = 1/4*": [67, 76, 94, 98, 99, 104, 107, 117, 124, 176, 177, 180, 186, 202, 217, 217, 234, 262, 269, 269, 284, 287, 294, 341, 358, 359, 361, 400, 437, 489, 514, 579, 592], "ζ = 1/2": [93, 95, 101, 109, 109, 121, 122, 122, 127, 178, 179, 197, 199, 206, 221, 223, 223, 232, 233, 286, 286, 290, 290, 317, 318, 322, 323, 430, 465, 505, 507, 608, 611]}, "(0, 0, ζ)": {"ζ = 0": [0, 0, 0, 67, 67, 91, 91, 124, 156, 158, 158, 165, 165, 188, 223, 229, 243, 243, 248, 248, 255, 255, 264, 265, 265, 425, 429, 446, 446, 449, 449, 600, 628], "ζ = 1/2*": [21, 21, 41, 59, 59, 94, 94, 111, 155, 159, 159, 164, 164, 197, 220, 229, 243, 243, 248, 248, 257, 257, 264, 264, 264, 428, 430, 446, 446, 449, 449, 600, 630], "ζ = 1": [36, 36, 47, 47, 78, 81, 96, 96, 154, 159, 159, 164, 164, 211, 211, 229, 243, 243, 247, 248, 259, 259, 263, 263, 264, 430, 431, 446, 446, 449, 449, 600, 633]}}, "density_of_states": {"bin_width_cm-1": 40, "percent_of_modes": [0, 3, 19, 5, 13, 8, 11, 10, 6, 4, 6, 3, 4, 0, 4, 2]}, "mean_frequency_cm-1": 263, "mean_frequency_by_element_cm-1": {"Ba": 112, "Fe": 248, "O": 344}, "debye_temperature_of_the_mean_frequency_K": 505, "widest_gap_cm-1": 57, "branch_groups": [{"branches": 31, "range_cm-1": [0, 517], "kinetic_energy_percent": {"O": 52, "Ba": 29, "Fe": 19}}, {"branches": 2, "range_cm-1": [574, 633], "kinetic_energy_percent": {"O": 91}}], "zero_point_energy_meV_per_atom": 49.0, "vibrational_free_energy_meV_per_atom": {"50 K": 49, "100 K": 46, "200 K": 34, "298 K": 12, "600 K": -95, "1000 K": -293}, "vibrational_entropy_J_per_K_mol_atoms": {"50 K": 2.0, "100 K": 7.1, "200 K": 17.3, "298 K": 25.3, "600 K": 41.2, "1000 K": 53.6}, "isochoric_heat_capacity_J_per_K_mol_atoms": {"50 K": 4.4, "100 K": 10.9, "200 K": 18.3, "298 K": 21.3, "600 K": 23.9, "1000 K": 24.6}, "isochoric_specific_heat_at_298_K_J_per_g_K": 0.379, "mean_on_site_force_constant_N_per_m": {"Ba": 118, "Fe": 242, "O": 127}, "rms_displacement_along_one_axis_at_298_K_Å": {"Ba": 0.078, "Fe": 0.07, "O": 0.089}, "rms_displacement_along_one_axis_at_0_K_Å": {"Ba": 0.035, "Fe": 0.039, "O": 0.06}, "rms_displacement_by_axis_at_298_K_Å": {"Ba": {"c": 0.078, "perpendicular to c": 0.078}, "Fe": {"c": 0.071, "perpendicular to c": 0.07}, "O": {"c": 0.094, "perpendicular to c": 0.087}}}, "ground_state": {"method": "r²SCAN+U", "program": "dft", "energy_above_hull_meV_per_atom": 0, "magnetic_order": "antiferromagnetic"}, "notes_on_the_results": {"notes": ["The zone's boundary is listed only where a wave doubles the cell. The softest mode there has 66% of its kinetic energy on Ba, 18% on Fe and 16% on O, and moves the atoms mostly perpendicular to c. Ba moves furthest.", "The forces are those of its calculated antiferromagnetic order at 0 K."]}, "run_times": {"this_property": ["r²SCAN+U single point, 49 runs (spin-polarised): from 19 s (22 atoms, 96 k-points) to 85 s (44 atoms, 48 k-points) on 16 vCPUs (AMD EPYC), summing to 32 min.", "PBEsol+U single point (22 atoms, 32 k-points, spin-polarised): 12 s on 4 vCPUs (AMD EPYC).", "PBEsol+U single point (22 atoms, 128 k-points, spin-polarised): 16 s on 16 vCPUs (AMD EPYC).", "PBEsol+U relaxation (22 atoms, 32 k-points, spin-polarised, 5 steps): 11 s on 16 vCPUs (AMD EPYC).", "PBEsol+U single point with band energies, 2 runs (22 atoms, 128 k-points, spin-polarised): 20 s (bands at 56 k-points) and 21 s (bands at 33 k-points) on 16 vCPUs (AMD EPYC).", "PBEsol+U DFPT permittivity and Born charges with their ground state (22 atoms, 48 k-points, further k-points of its own for the field's response, spin-polarised): 46 s on 16 vCPUs (AMD EPYC).", "phonopy, phonon spectrum and thermal properties from given force constants (11 atoms): 3 s on 4 vCPUs (AMD EPYC).", "phonopy, phonon density of states from given force constants (11 atoms): 2 s on 4 vCPUs (AMD EPYC).", "phonopy, phonon dispersion from given force constants (11 atoms): 2 s on 4 vCPUs (AMD EPYC).", "Together these used 9.0 vCPU-hours."]}}